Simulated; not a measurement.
{"film": "amorphous In–Hf oxide (In:Hf = 5:1)", "defect": "an oxygen vacancy", "series": "Oxygen vacancies in amorphous In–Hf oxide (In:Hf = 5:1), from site to site", "method": "Plane-wave PAW DFT in our DFT code, at the one k-point (¼, ¼, ¼) and at the film's own fixed lattice. r²SCAN found the structures, with the middle of a smooth cutoff at 330 eV in the searches and then at 540 eV. HSE06, DD-PBE0 and HISS are single points at those structures, at 510 eV. DD-PBE0 has 1/ε∞ = 0.243 of exact exchange, by the film's calculated ε∞, and HISS is a double range-separated hybrid. An even number of electrons was relaxed without spin, and then tested for a lower magnetic state in r²SCAN, but in the hybrids only at saddles with a narrow gap. \"HSE06, relaxed\" is no single point, but has each structure converged again in HSE06. At each charge DFT relaxed starting structures about the site, and for a full shell that stayed there a learned potential proposed more. The lowest form at the site was taken, which needn't be the lowest in the cell. Where hops were searched, it then settled, step by step, into any lower minimum that it reaches with its electrons kept, either over less than 0.2 eV or, if that minimum is no hop away, by a way no higher than its lowest hop. Values are for the settled form unless they say otherwise. A vacancy lies at that O site of the perfect film which is left over when all O are matched to those by the least movement, so it can move while trapped electrons stay on some of the same metals. An ionised one often settles at another site, and its main level then includes that move. Annealing, which wasn't done, would let an ionised one find lower sites and the glass close up further about it, and so raise its levels. Where no other start held two electrons, some moved metals or an O by 1 to 3 Å to make room for them, and how fast such a form arises is unknown. A formation energy has the Fermi level at the conduction edge, counts O from ½O₂ and H from ½H₂ at rest, and has Kumagai and Oba's correction for a charge's images. A level (q/q′) is the Fermi level at which those charges tie. Levels are counted from the same method's conduction edge in the perfect cell, with its atoms at rest, so a negative one is in the gap and a positive one in the band. That edge is at Γ, from a 2×2×2 mesh. Electrons that spread over more than a quarter of the atoms are the band's, and give no value. Atoms' shares and charges, lengths and harmonic wavenumbers are r²SCAN's. A free energy adds the ideal gas and three modes for each atom that comes or goes, and no other change in the film's vibrations or edges. To see whether the glass itself had relaxed, each full shell's form was undone, with any missing O put back in the best of up to 25 holes. A form one hop away wasn't, and may include such a gain. It's the end of one of the lowest few hops, and others may end lower. A metal counts as bonded to O and to H within 2.65 and 2.45 Å for In and 2.75 and 2.45 Å for Hf. A bond to O is broken or made if it passes that by 0.15 Å on both sides. Coordinates are in Å from the O, the vacant site, the H or the middle of two H.", "film's_making": "The film is modelled by 6 cubic and periodic cells of 155 atoms, with no surface and no hydrogen of their own. They're fully oxidised (In at +3, Hf at +4), so no cation dopes them, and they have no carriers. A learned potential cooled each from a melt, at 30 K/ps from 1,900 to 700 K, at no pressure. Its cations began mixed at random, and cells so small can't show whether they would separate. 5 more of this film's cells were dropped for beginning to crystallise. r²SCAN relaxed the cells to zero pressure, though a cube keeps a shear stress, mostly of 1 to 2 GPa, and aged them: it put a vacancy (neutral, and +2) or a proton at each O, or a hydride beside each metal atom, relaxed, undid that and relaxed again, and kept forms that were over 0.04 eV lower with no O–O or metal–metal bond. A wider search can still find lower ones. A sputtered or ALD film isn't made so, and its structure may differ.", "known_errors": "A random sample of defects was repeated, across some tens of amorphous oxides of In or Sn with various other cations. At the same structures, 34 r²SCAN levels differed in VASP by 0.03 eV, and 70 formation energies by 0.05 (root mean squares; 2 and 4% of the gap). From each method's conduction edge, 136 levels lay on average 0.53 eV higher in r²SCAN than in the RPA with G₀W₀'s edge, and 0.38 higher in HSE06 (20 and 14% of G₀W₀'s gap). DD-PBE0's and HISS's differed from the RPA's by 2 and 4% of it (root mean squares), though their gaps are 19 and 23% wider. None of those was a one-electron level, or that of a hydroxyl's own search. The following tests are of the same methods in amorphous In–Ga–Zn oxides, and not in this film. At 34 sites r²SCAN's search was repeated with twice the effort and another seed. Of their 60 forms, 49 kept their energy within 0.05 eV. Seven came out lower, by up to 0.4 eV (about 30% of r²SCAN's gap), and four higher, by up to 0.75. Forms in five compositions were relaxed again in cells eight times as large, in r²SCAN at the lower cutoff and with no new search. Some bare vacancies then gave their electrons to the band, and fell by 0.4 to 1.5 eV (30% of r²SCAN's gap or more), so the small cell can hold forms that a film wouldn't. They were all three neutral ones whose filled level lay within 0.3 eV of the conduction edge, three of 13 from there to 0.7, and seven of nine at +1 within 0.6, but none of 13 deeper forms. With electrons kept at the defect, 39 levels moved by 0.05 eV (root mean square; 4% of that gap), and 81 formation energies by 0.06, but 20 others, in which more than five atoms move over 0.5 Å, by 0.18 (15%). Where the ionised vacancy barely stays at its site, how far it settles depends on the search. ", "lab_check": "Nothing that this method gives for defects in this film has been checked against measurements. Against six measured amorphous oxides with Sn or Mg, HSE06's gaps were on average 31% too narrow, and HISS's and DD-PBE0's 12 and 15% off (root mean squares). What follows is of the same method in oxides of In, Ga and Zn alone. We found no measured thermodynamic level or formation energy of this defect in an amorphous film, so those and their trends with composition are unchecked. In crystalline ZnO, each method makes the vacancy deep, with no stable +1 charge, as is observed. Its filled level's depth there was 32% (1.0 eV) less than its absorption peak's energy in HSE06, which misses our bar of 0.8 eV, and 9 to 11% less in DD-PBE0 and HISS. With no bar set, 53 neutral vacancies' filled levels in amorphous InGaZnO₄ were compared with the mean optical depths of states in two sorts of transistor, which were put down to vacancies only by comparison with DFT. On average HSE06's were 17 and 31% too shallow, DD-PBE0's 36 and 13% too deep, and HISS's within 15%. HSE06's gap of amorphous InGaZnO₄ is 21% under measured ones, and DD-PBE0's and HISS's are 8 to 9% over.", "cell": {"atoms": "In50 Hf10 O95", "side_Å": 12.59, "film's_density_g/cm³": 7.47}, "site": "cell 5, site 150 (In3Hf), an O that was chosen at random, apart from its cell's others", "that_O_in_the_perfect_film": {"its_metals_(and_how_many_O_each_has)": "In at 2.14 Å (6 O), Hf at 2.16 Å (6 O), In at 2.21 Å (6 O), In at 2.23 Å (6 O)", "Bader_charge_e": -1.33, "electron's_potential_energy_over_the_mean_at_O_eV": -0.07, "atoms_within_3.5_Å_xyz": "O 0.00 0.00 0.00; In -0.20 -0.72 -2.01; Hf 0.77 1.98 -0.38; In -2.02 -0.56 0.71; In 1.27 -1.12 1.45; O 2.16 0.82 0.91; O -2.30 -0.22 -1.39; O -0.76 -1.89 1.81; O 0.68 1.37 -2.30; O 0.21 0.45 3.14; O -0.91 -2.71 -1.42; O -2.52 1.45 1.36; O -0.82 3.17 -0.71"}, "cell's_gap_eV": {"r²SCAN": 1.55, "HSE06": 2.49, "DD-PBE0": 3.13, "HISS": 3.42, "HSE06, relaxed": 2.54}, "calculated_static_permittivity_in_the_correction": 18.2, "charges": [{"charge": "+2", "starting_structures": "29, of which 1 went to another place or bonding", "has_settled_at_another_O_site": {"its_metals_(and_how_many_O_each_has)": "In at 2.10 Å (6 O), In at 2.21 Å (6 O), Hf at 2.37 Å (7 O), In at 2.38 Å (6 O)", "Bader_charge_e": -1.31, "electron's_potential_energy_over_the_mean_at_O_eV": 0.19}, "from_the_chosen_site_Å": 3.59, "film's_change": {"furthest_move": "O by 3.56 Å", "move_over_0.5_Å": "3 O", "bonds_broken": "3 In–O and 2 Hf–O", "bonds_made": "5 In–O and 1 Hf–O"}, "atoms_within_3.5_Å_xyz": "O 0.73 1.10 1.20; O -0.72 -1.52 -1.70; In -1.34 1.65 1.18; O 2.11 0.76 -0.96; Hf 2.28 -0.26 0.87; O 1.16 -1.96 1.02; In 0.75 -0.21 -2.43; In -0.75 -2.67 0.13; In 1.46 2.67 -0.18; O -2.20 -1.84 1.30; O -1.21 0.56 3.10; O 2.09 -1.92 -1.88", "formation_energy_eV": {"r²SCAN": 2.69, "HSE06": 2.63, "DD-PBE0": 3.23, "HISS": 3.55, "HSE06, relaxed": 2.65}, "of_which_the_images'_correction_in_r²SCAN_eV": 0.27, "a_lower_form_one_hop_away": {"hop": "the vacancy moves", "barrier_in_r²SCAN_eV": 0.46, "formation_energy_eV": {"r²SCAN": 2.18, "HSE06": 2.2, "DD-PBE0": 2.8, "HISS": 3.16, "HSE06, relaxed": 2.28}}, "formation_energy_at_the_chosen_site,_before_it_settles_eV": {"r²SCAN": 2.96, "HSE06": 3.01, "DD-PBE0": 3.59, "HISS": 4.06, "HSE06, relaxed": 3.04}, "to_add_for_a_free_energy_eV": {"for its O, against 0.2 bar of O₂": {"100 °C": -0.39}}}, {"charge": "+1", "starting_structures": "3, of which 3 gave electrons to the conduction band", "no_form": "r²SCAN found none here, and the hybrids weren't tried."}, {"charge": "0", "starting_structures": "35, of which 29 gave electrons to the conduction band", "no_form": "Its form gave its electrons to the conduction band at the full cutoff."}], "level_(+2/0)_from_the_conduction_edge_eV": "None is given: in r²SCAN the lowest form that held further electrons lost them when relaxed further, so there it's probably a shallow donor.", "note_on_the_runs": "A run of rough relaxations has up to four, with the time of all and the steps of the longest.", "run_times": ["rough r²SCAN relaxations of a search, in our DFT code, 44 runs (154 to 155 atoms): 88 to 1,771 s each on 4 vCPUs (AMD EPYC, Intel Xeon).", "relaxations with a learned potential, and not DFT, 2 runs (154 atoms): 7 to 8 s each on one shared H100.", "r²SCAN relaxation and single point, in our DFT code, 5 runs (154 to 155 atoms): 202 to 694 s each on 8 vCPUs (AMD EPYC, Intel Xeon).", "single points in HSE06, DD-PBE0, HISS, with the search for lower states, in our DFT code, 4 runs (154 to 155 atoms): 46 to 55 s each on one H100.", "HSE06 relaxation and single point, in our DFT code, 4 runs (154 to 155 atoms): 25 to 29 s each on one H100.", "the molecule O₂ in each method, in our DFT code (2 atoms): 53 s on one H200.", "r²SCAN force constants by finite differences, in our DFT code (155 atoms): 204 s on 8 vCPUs (AMD EPYC).", "single points in r²SCAN, HSE06, DD-PBE0, HISS, with the search for lower states, in our DFT code (155 atoms): 121 s on one H100.", "single points in HSE06, with the search for lower states, in our DFT code (155 atoms): 42 s on one H100."]}